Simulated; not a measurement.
{"material": "amorphous SiO₂/largely crystalline HfO₂ with an oxide layer of Sm, at 3.6×10¹⁴ cations/cm²", "family": "thinner and thicker dipole layers between amorphous silica and largely crystalline hafnia", "design": {"dopant": "Sm", "codopant": null, "share": 50, "cations": 4}, "added_cations_1e14_per_cm2": {"Sm": 3.63}, "method": "Learned potentials made this structure. NEP89 quenched the two films, and PET-MAD relaxed them, and then, with every mass set to 25 u, melted the middle of the stack at 5000 K, held it at 3200 K for 4.5 ps, cooled it to 1400 K in 9 ps and then to 100 K, and relaxed it. r²SCAN in our DFT code at 500 eV (PAW, Γ point, dipole correction) then relaxed it for up to 12 steps, towards 0.12 eV/Å. Atoms tagged 0 stayed where the potentials put them, and those tagged 2 moved as one body. The undoped stacks' and crystalline oxides' values were calculated beforehand in our DFT code, with the same PAW files. A threshold shift is the vacuum step of a blank, which is the same stack with a layer of HfO₂, less this stack's. The learned potential is poor for open 4f shells, so it melted Y in place of Sm, and only the DFT relaxation tells the two apart. There Sm is trivalent, with its 4f electrons held in the core, so their levels are left out of the gap. The blank's layer has as many cations as this one. What HSE06 adds to the blank is taken from a blank with eight. No cell was tested for whether bonds still join the silica to the hafnia.", "check_against_measurements": "At this dose the method failed its check. With La, Al and Y, mean shifts from the blank were 0.165 V off, where predicting no shift gives 0.166, though the three came out in the measured order. From the stack with no layer, which wasn't the check's zero, they were 0.05 V off. The measured values were interpolated or scaled from other doses, and the other elements and quantities are unchecked at this one. No measured shift was compared for Sm.", "limits": "There is no silicon channel, gate metal or fixed charge, and the layer was put at the interface by hand. The potentials have no explicit long-range electrostatics. PET-MAD's energies favour large dipoles more than r²SCAN's do, so it probably exaggerates differences between layers. The slab's free faces can set its gap. The melt's height is fixed by an assumed volume for each oxide, which the added thickness mostly repeats.", "note": "This is one small glass. Its step scatters from glass to glass by 0.6 to 1.2 V, depending on the layer, so only the mean of many is a prediction. A state's shares are as our DFT code divides it among the atoms, and another division would give other shares.", "caution": "Some of these results are doubtful; see the notes after them.", "zero_of_the_shifts": "The blank only adds HfO₂ to HfO₂, which should shift nothing, yet its vacuum step lies 0.21 ± 0.05 V from that of the stack with no layer, for an unknown cause. So the zero of these shifts is unsure by about that much, and those from the blank were mostly more negative than the measured ones.", "threshold_shift_of_all_cells_V": {"mean": -0.344, "standard_error": 0.074, "cells": 128, "mean_from_the_stack_with_no_layer": -0.13}, "r2SCAN": {"vacuum_step_hafnia_less_silica_eV": -1.578, "slab_gap_eV": 4.477, "highest_filled_state_shares": {"O": 0.95, "Si": 0.0, "Hf": 0.04, "Sm": 0.01}, "lowest_empty_state_shares": {"O": 0.4, "Si": 0.0, "Hf": 0.6, "Sm": 0.0}, "threshold_shift_V": 0.036, "largest_force_left_eV_per_angstrom": 0.114, "dopants": {"Sm": {"effective_coordination_number": 5.49, "oxygen_bond_angstrom": 2.33, "share_of_its_oxygens_on_Si": 0.5, "share_of_its_oxygens_on_Hf": 0.68}}, "Si_O_Si_bridges": 43, "oxygens_on_one_Si": 10, "O_O_bonds": 0}, "structure_from_the_learned_potentials": {"cell_angstrom": [10.5, 10.5, 28.0], "elements": "O Si Si Si O O O Si O O O O O O O Si O O Si Si O O Si O O Si O O Si O Si O Si O Si O O O Si O O O O O Si Si O O O Si O O O O Si O O Si O O O O O Si O Si O Si Si Si O O O O O Hf O Hf O O Hf Hf Hf Hf Hf O O O Hf O O O O Hf O Hf O O O O O O O O O O O O O Hf O Hf Hf O Hf Hf O O O O Hf Hf O O O Hf O O Hf O Hf Hf Hf O O O Hf O O O O Hf O O O O Sm O Sm Sm O O O Sm", "tags": "1110101001101010110001001000111010000111111011110110101010000101001110101111211111112121212222212212122212221221222111112111222111222211221221211111111111", "positions_angstrom": [[2.264, 7.874, 12.143], [7.553, 8.814, 10.229], [3.25, 8.093, 13.449], [6.634, 8.382, 7.429], [5.234, 5.245, 13.368], [3.826, 2.789, 8.744], [8.089, 1.499, 14.382], [9.465, 2.589, 8.197], [0.504, 2.255, 7.733], [6.67, 4.769, 11.271], [4.772, 8.41, 13.017], [0.215, 10.23, 7.69], [8.883, 9.823, 10.301], [9.564, 5.928, 6.009], [6.611, 9.248, 11.421], [0.152, 10.073, 6.055], [7.91, 4.653, 13.551], [6.097, 2.832, 13.107], [8.408, 1.641, 5.76], [4.251, 2.934, 7.204], [5.741, 6.997, 7.431], [5.83, 0.339, 13.201], [5.97, 5.375, 7.352], [7.142, 5.053, 6.288], [4.562, 5.309, 15.923], [5.689, 0.572, 6.022], [8.088, 7.968, 6.886], [10.138, 7.206, 8.32], [9.771, 0.716, 10.521], [3.179, 6.639, 14.193], [7.355, 5.511, 10.03], [8.391, 1.663, 7.395], [3.384, 2.997, 10.285], [6.766, 9.087, 8.871], [2.854, 0.858, 6.068], [1.548, 0.157, 5.396], [4.211, 0.313, 5.352], [0.811, 0.595, 9.907], [10.218, 6.277, 9.613], [10.425, 7.204, 13.375], [3.952, 1.977, 11.344], [10.23, 0.125, 14.595], [7.491, 7.152, 10.205], [4.683, 4.481, 6.905], [0.883, 7.052, 12.11], [6.161, 9.236, 12.952], [3.126, 3.85, 14.227], [9.218, 2.058, 9.733], [3.076, 2.492, 6.143], [6.522, 4.422, 12.844], [1.062, 5.382, 9.477], [6.43, 4.784, 8.788], [0.011, 7.356, 10.793], [9.149, 4.119, 7.8], [4.007, 5.243, 14.417], [2.651, 0.53, 7.678], [2.716, 9.358, 14.279], [9.586, 7.378, 6.786], [9.504, 0.503, 5.361], [8.792, 3.213, 5.361], [6.974, 1.133, 5.171], [3.44, 4.644, 10.659], [6.045, 9.573, 6.516], [6.493, 1.565, 14.067], [5.433, 1.809, 7.059], [8.686, 4.574, 6.306], [9.704, 1.071, 12.138], [9.688, 1.415, 13.743], [1.799, 4.67, 10.72], [1.196, 0.878, 8.312], [3.157, 10.285, 17.08], [10.424, 8.464, 5.889], [8.544, 2.993, 19.015], [2.09, 1.412, 14.821], [1.409, 2.644, 19.252], [8.329, 6.793, 17.304], [10.174, 1.24, 21.013], [3.17, 3.61, 18.725], [7.0, 5.352, 17.684], [8.935, 6.462, 15.483], [5.019, 1.176, 17.255], [10.436, 3.953, 18.669], [10.012, 9.271, 18.622], [6.765, 9.275, 18.577], [6.674, 5.019, 22.402], [4.76, 4.918, 18.798], [4.925, 8.971, 22.766], [8.44, 0.022, 18.976], [4.925, 7.603, 21.296], [1.124, 5.166, 15.565], [3.169, 3.768, 20.816], [6.673, 6.486, 21.007], [10.177, 3.768, 20.819], [10.173, 5.017, 22.405], [3.171, 1.239, 21.011], [1.576, 10.161, 15.787], [4.92, 3.721, 22.767], [1.426, 8.967, 22.768], [6.633, 2.539, 17.198], [10.172, 6.487, 21.012], [4.965, 10.255, 18.803], [1.425, 3.72, 22.779], [1.422, 0.91, 22.829], [8.423, 0.914, 22.827], [3.174, 2.687, 16.951], [8.42, 6.165, 22.826], [6.68, 3.766, 20.819], [4.924, 0.912, 22.821], [4.931, 7.751, 19.183], [4.924, 2.353, 21.295], [6.681, 9.016, 20.813], [1.606, 3.154, 15.68], [1.423, 7.602, 21.293], [1.422, 6.164, 22.826], [8.424, 7.604, 21.294], [1.33, 6.58, 16.98], [6.694, 0.066, 16.996], [6.466, 7.804, 17.13], [10.416, 2.824, 14.141], [8.914, 8.757, 16.967], [10.173, 10.264, 22.399], [3.333, 8.941, 18.632], [4.904, 2.395, 19.102], [0.836, 8.261, 16.021], [3.175, 6.488, 21.011], [6.676, 10.267, 22.398], [10.176, 9.016, 20.812], [1.836, 4.995, 18.252], [6.556, 3.743, 18.714], [1.356, 8.184, 18.969], [1.423, 2.355, 21.302], [8.425, 2.357, 21.3], [3.172, 10.264, 22.398], [8.428, 3.722, 22.777], [8.386, 7.823, 19.195], [3.234, 7.359, 17.282], [3.172, 5.016, 22.403], [6.677, 1.238, 21.008], [7.329, 8.787, 13.916], [4.925, 6.164, 22.829], [8.427, 8.97, 22.769], [5.066, 6.406, 17.488], [3.173, 9.016, 20.811], [10.047, 5.883, 17.976], [1.7, 3.055, 10.527], [1.164, 5.381, 12.073], [9.257, 8.524, 14.745], [5.297, 1.611, 15.185], [8.596, 1.368, 17.238], [3.76, 1.784, 13.447], [8.985, 5.267, 9.99], [0.272, 0.158, 17.418], [10.421, 2.976, 16.929], [9.876, 5.111, 14.055]]}, "structure_after_r2SCAN": {"cell_angstrom": [10.5, 10.5, 28.0], "elements": "O Si Si Si O O O Si O O O O O O O Si O O Si Si O O Si O O Si O O Si O Si O Si O Si O O O Si O O O O O Si Si O O O Si O O O O Si O O Si O O O O O Si O Si O Si Si Si O O O O O Hf O Hf O O Hf Hf Hf Hf Hf O O O Hf O O O O Hf O Hf O O O O O O O O O O O O O Hf O Hf Hf O Hf Hf O O O O Hf Hf O O O Hf O O Hf O Hf Hf Hf O O O Hf O O O O Hf O O O O Sm O Sm Sm O O O Sm", "tags": "1110101001101010110001001000111010000111111011110110101010000101001110101111211111112121212222212212122212221221222111112111222111222211221221211111111111", "positions_angstrom": [[2.426, 7.927, 12.126], [7.625, 8.81, 10.189], [3.418, 8.103, 13.436], [6.634, 8.382, 7.429], [5.479, 5.243, 13.401], [3.826, 2.789, 8.744], [8.331, 1.464, 14.428], [9.465, 2.589, 8.197], [0.504, 2.255, 7.733], [6.799, 4.718, 11.266], [4.915, 8.447, 12.968], [0.215, 10.23, 7.69], [8.963, 9.817, 10.252], [9.564, 5.928, 6.009], [6.776, 9.252, 11.438], [0.152, 10.073, 6.055], [8.146, 4.657, 13.513], [6.343, 2.814, 13.158], [8.408, 1.641, 5.76], [4.251, 2.934, 7.204], [5.741, 6.997, 7.431], [6.071, 0.331, 13.241], [5.97, 5.375, 7.352], [7.142, 5.053, 6.288], [4.832, 5.398, 15.954], [5.689, 0.572, 6.022], [8.088, 7.968, 6.886], [10.138, 7.206, 8.32], [9.832, 0.711, 10.527], [3.4, 6.641, 14.162], [7.409, 5.501, 10.012], [8.391, 1.663, 7.395], [3.516, 3.06, 10.296], [6.766, 9.087, 8.871], [2.854, 0.858, 6.068], [1.548, 0.157, 5.396], [4.211, 0.313, 5.352], [0.87, 0.608, 9.91], [10.285, 6.281, 9.61], [10.646, 7.267, 13.383], [4.21, 2.098, 11.324], [10.49, 0.154, 14.673], [7.535, 7.146, 10.162], [4.683, 4.481, 6.905], [1.045, 7.104, 12.082], [6.326, 9.219, 12.963], [3.399, 3.86, 14.309], [9.257, 2.053, 9.745], [3.076, 2.492, 6.143], [6.741, 4.4, 12.853], [1.117, 5.366, 9.46], [6.43, 4.784, 8.788], [0.129, 7.363, 10.783], [9.149, 4.119, 7.8], [4.259, 5.272, 14.453], [2.651, 0.53, 7.678], [2.917, 9.372, 14.29], [9.586, 7.378, 6.786], [9.504, 0.503, 5.361], [8.792, 3.213, 5.361], [6.974, 1.133, 5.171], [3.555, 4.724, 10.559], [6.045, 9.573, 6.516], [6.735, 1.552, 14.116], [5.433, 1.809, 7.059], [8.686, 4.574, 6.306], [9.84, 1.01, 12.166], [9.922, 1.399, 13.772], [1.922, 4.71, 10.692], [1.196, 0.878, 8.312], [3.479, 10.26, 17.141], [10.424, 8.464, 5.889], [8.872, 3.014, 19.099], [2.329, 1.42, 14.968], [1.736, 2.651, 19.355], [8.653, 6.79, 17.416], [10.504, 1.267, 21.118], [3.498, 3.616, 18.838], [7.324, 5.353, 17.785], [9.208, 6.441, 15.584], [5.328, 1.172, 17.344], [10.768, 3.966, 18.771], [10.333, 9.27, 18.736], [7.081, 9.278, 18.672], [7.004, 5.046, 22.506], [5.08, 4.924, 18.86], [5.255, 8.998, 22.87], [8.76, 0.021, 19.074], [5.255, 7.63, 21.4], [1.455, 5.189, 15.674], [3.499, 3.796, 20.92], [7.004, 6.514, 21.112], [10.507, 3.796, 20.923], [10.503, 5.045, 22.509], [3.502, 1.267, 21.115], [1.863, 10.151, 15.887], [5.251, 3.749, 22.871], [1.756, 8.995, 22.872], [6.908, 2.558, 17.277], [10.503, 6.515, 21.116], [5.278, 10.273, 18.9], [1.756, 3.748, 22.883], [1.753, 0.938, 22.933], [8.754, 0.941, 22.932], [3.514, 2.7, 17.056], [8.75, 6.193, 22.93], [7.011, 3.794, 20.923], [5.255, 0.939, 22.925], [5.268, 7.768, 19.278], [5.254, 2.38, 21.399], [7.011, 9.043, 20.917], [1.969, 3.177, 15.804], [1.753, 7.63, 21.397], [1.752, 6.191, 22.93], [8.754, 7.632, 21.398], [1.655, 6.582, 17.089], [6.985, 0.047, 17.078], [6.798, 7.802, 17.231], [10.672, 2.786, 14.143], [9.228, 8.766, 17.082], [10.504, 10.292, 22.503], [3.659, 8.946, 18.728], [5.226, 2.403, 19.212], [1.14, 8.248, 16.131], [3.505, 6.516, 21.116], [7.006, 10.295, 22.502], [10.506, 9.044, 20.916], [2.166, 4.997, 18.362], [6.879, 3.742, 18.802], [1.684, 8.194, 19.092], [1.753, 2.382, 21.406], [8.756, 2.384, 21.404], [3.503, 10.291, 22.502], [8.759, 3.75, 22.881], [8.714, 7.827, 19.302], [3.557, 7.366, 17.401], [3.503, 5.044, 22.507], [7.007, 1.266, 21.112], [7.425, 8.691, 13.957], [5.255, 6.192, 22.933], [8.757, 8.998, 22.873], [5.388, 6.411, 17.561], [3.503, 9.043, 20.915], [10.372, 5.888, 18.083], [1.846, 3.084, 10.625], [1.344, 5.442, 12.054], [9.426, 8.559, 14.788], [5.576, 1.581, 15.261], [8.947, 1.358, 17.25], [3.968, 1.685, 13.444], [9.047, 5.281, 9.983], [0.618, 0.142, 17.527], [10.776, 3.018, 17.015], [10.17, 5.091, 14.081]]}, "notes_on_the_results": {"known_limit": "Where our DFT code holds a lanthanide's 4f shell in the core, it uses pslibrary's PAW files with an added f projector. That projector was set by agreement with VASP, so a repeat in VASP isn't wholly independent. "}, "run_times": ["melt and quench of 2 cells with the learned potential PET-MAD, 64 runs (154 atoms): 2,962 to 6,970 s each on 4 vCPUs (AMD EPYC).", "r²SCAN relaxation in our DFT code, 128 runs (154 atoms): 125 to 928 s each on 16 vCPUs (AMD EPYC, Intel Xeon).", "HSE06 single point in our DFT code, 4 runs (154 atoms): 391 to 704 s each on 16 vCPUs (AMD EPYC, Intel Xeon)."]}